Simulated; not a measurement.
{"formula": "Sn3W(PO4)6", "space_group": "R3", "property": "piezoelectric response", "method": {"name": "r²SCAN, from the Berry phases and stresses of strained cells, the Born charges and the vibrations at Γ, at 0 K", "program": "dft", "known_error": "In our tests of r²SCAN on three crystals like wurtzite, d₃₃ was 2 to 20% from the measured one, and a soft crystal's coefficients, or those whose electrons' and atoms' parts largely cancel, can be much further off."}, "notes": ["The coefficients are the independent ones of one domain, in Voigt's notation, with x along a and y in the plane of a and b. e is for a held strain, and d for a free crystal. Both change sign in the inverted crystal.", "The values leave out spin–orbit coupling.", "The remaining notes are on the crystal's structure and ground state.", "In a wide-gap oxide of Ti, V, Nb, Ta, Mo or W, the gap in r²SCAN is typically 0 to 15% below the measured edge of absorption, by our tests.", "With spin–orbit coupling a gap in r²SCAN is usually too narrow, so it needn't be nearer the real one than the gap without."], "caution": "Some of these results are doubtful; see the notes after them.", "structure": {"cell": {"a": 8.501, "c": 22.473}, "sites": [["Sn", "3a", 0, 0, 0], ["Sn", "3a", 0, 0, 0.2136], ["Sn", "3a", 0, 0, 0.5054], ["W", "3a", 0, 0, 0.7152], ["P", "9b", 0.0466, 0.3797, 0.2737], ["P", "9b", 0.0533, 0.6702, 0.7756], ["O", "9b", 0.0072, 0.8092, 0.0507], ["O", "9b", 0.026, 0.2052, 0.9491], ["O", "9b", 0.0723, 0.2211, 0.5568], ["O", "9b", 0.0873, 0.2262, 0.2645], ["O", "9b", 0.1528, 0.4825, 0.3319], ["O", "9b", 0.1555, 0.6709, 0.4309], ["O", "9b", 0.1772, 0.7284, 0.1207], ["O", "9b", 0.1879, 0.7442, 0.8269]], "relaxed_in": "r²SCAN", "starting_structure": "a calculated one from the Alexandria database"}, "values": {"largest_longitudinal_e_C_per_m2": 0.23, "largest_longitudinal_d_pC_per_N": 2.1, "largest_shear_d_pC_per_N": 4.4, "size_of_hydrostatic_d_pC_per_N": 0.5, "largest_longitudinal_g_mV_m_per_N": 31.0, "largest_thickness_coupling_k2_percent": 0.6, "largest_shear_thickness_coupling_k2_percent": null, "largest_clamped_film_e31f_C_per_m2": 0.21, "largest_harvesting_figure_GPa": 0.65, "e_C_per_m2": {"e11": -0.01, "e14": -0.08, "e15": 0.19, "e22": 0.1, "e31": 0.05, "e33": 0.0}, "d_pC_per_N": {"d11": -0.2, "d14": -2.0, "d15": 4.1, "d22": 0.7, "d31": 0.5, "d33": -0.5}, "elastic_constants_GPa": {"C11": 121, "C12": 16.4, "C13": 41.7, "C33": 78.9, "C44": 43.0, "C14": -7.3, "C15": -1.4}}, "ground_state": {"method": "r²SCAN", "program": "dft", "energy_above_hull_meV_per_atom": 5, "magnetic_order": "none"}, "notes_on_the_results": {"notes": ["The longitudinal e is largest in size along (x, y, z) = (0.00, 0.88, 0.48), at +0.23 C/m². Of that, −0.01 comes from the electrons with the atoms held, and +0.24 from the atoms' shifts.", "A plate's most nearly longitudinal thickness vibration has a coupling k² of up to 0.6%, with the plate's normal along (x, y, z) = (0.00, 0.88, 0.48). Along it, the static permittivity with the cell held is 7.6, and the stiffness against stretching is 131 GPa. A shear thickness vibration's k² is too unsure to count as a result, since a small error in the forces would change it by more than a quarter.", "In a film that its substrate holds in the plane, the transverse coefficient e₃₁,f, which is the charge on its faces for a stretch in the plane, is up to 0.21 C/m² in size, with the film's normal along (x, y, z) = (0.26, 0.80, 0.55). With that normal, e₃₁,f is −0.21 C/m² for a stretch along (x, y, z) = (−0.67, −0.26, 0.70), against −0.01 for one across that. Of the −0.21, −0.02 comes from the electrons with the atoms held, and −0.19 from the atoms' shifts. The harvesting figure e₃₁,f²/ε is up to 0.65 GPa, with the normal along (x, y, z) = (0.26, 0.79, 0.55), where the film's relative permittivity is 7.6.", "In size, the largest longitudinal d is 2.1 pC/N, along (x, y, z) = (0.07, 0.87, 0.49). The largest voltage coefficient g of a plate with electrodes on its faces, which is d over the free crystal's permittivity, both along its normal, is 31.0 mV m/N, along (x, y, z) = (0.07, 0.87, 0.50). The largest shear coefficient of any cut is 4.4 pC/N in size, with the field along (x, y, z) = (1.00, 0.00, 0.04), and the shear in a plane that contains the field. The hydrostatic coefficient, which is the polarisation that an equal pressure on all sides gives, is 0.5 pC/N in size. For a field along the polar axis, in whichever sense gives the larger result, the least of the three principal strain coefficients is −0.5 pC/N. That is no further from zero than its error of 0.8 pC/N, so its sign isn't settled.", "Those oversensitive figures came out as follows: the shear k² 1.2%."]}, "run_times": {"this_property": ["r²SCAN DFPT Γ-point phonons, permittivity and Born charges with their ground state (34 atoms, 25 k-points, further k-points of its own for the field's response): 4.0 min on 16 vCPUs (Intel Xeon).", "r²SCAN single point with Berry-phase polarisation (34 atoms, 3×3×3 k-mesh): 51 s on 4 vCPUs (Intel Xeon).", "r²SCAN single point with Berry-phase polarisation, 4 runs (34 atoms, 3×3×3 k-mesh): 14 to 23 s each on 16 vCPUs (Intel Xeon), summing to 79 s.", "Together these used 88 vCPU-minutes."]}}